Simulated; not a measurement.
{"formula": "PtSeS", "space_group": "P3m1", "property": "core-level shift in X-ray photoemission", "of": {"line": "Pt 4f", "reference": "platinum, in space group 225"}, "method": {"name": "r²SCAN without spin–orbit coupling, with a core electron taken out of one atom in a supercell of 54 atoms, and the valence electrons relaxed (ΔSCF). Our own script subtracts the reference crystal's result", "program": "VASP 6.6.1, with our DFT code and pydefect 0.10.1 for a charged supercell's images", "known_error": "In our tests on 31 lines of mostly covalent crystals with a gap and no oxygen or halogen, it missed the measured shifts by 0.3 eV on average, usually too high, and by about 0.9 in diamond, AlN and ZnS, while in ionic oxides most shifts were about 1 eV too high."}, "notes": ["The hole leaves the supercell charged. The screening part includes a correction of +0.11 eV for its periodic images, with the electrons' permittivity of 13.7 to 21.4 that our DFT code gives in r²SCAN.", "Counted from the valence band's top, as the known error's measurements of such crystals are too, a shift tells as much of that top as of the atom's charge. Counted from the Fermi level, as most spectra are, the line would lie higher by up to that top's real distance from the conduction band. The top is r²SCAN's, whose error differs between kinds of state, so a small shift between two crystals with unlike tops may be the functional's.", "A positive shift is a higher binding energy than the reference's. The initial-state part is from the level's depth in the ground state, and the screening part is positive where the hole is screened less well than in the reference. Satellites, vibrations and surfaces are left out.", "The level's depth is from the crystal's own cell, and the screening part from two runs of the supercell with the same settings, with the hole and without. There the hole's atom is a species of its own, and the others may have softer PAW files.", "The reference was calculated at its measured structure."], "caution": "Some of these results are doubtful; see the notes after them.", "values": {"binding_energy_from_the_valence_band_top_eV": 73.23, "binding_energy_shift_eV": 2.16, "initial_state_part_eV": 1.26, "screening_part_eV": 0.9, "counted_from": "the valence band's top", "reference_counted_from": "the Fermi level"}, "structure": {"cell": {"a": 3.641, "c": 5.179}, "sites": [["Pt", "1a", 0, 0, 0], ["Se", "1b", "1/3", "2/3", 0.256], ["S", "1c", "2/3", "1/3", 0.7678]], "relaxed_in": "r²SCAN+rVV10", "starting_structure": "a calculated one from the Materials Project"}, "ground_state": {"method": "r²SCAN+rVV10", "program": "our DFT code", "energy_above_hull_meV_per_atom": 11, "magnetic_order": "none"}, "notes_on_the_results": {"notes": ["In r²SCAN, whose gaps are usually too narrow, the hole pulls an empty level down to the valence band, and 0.1 electrons fall into it. That makes the energy less sure than usual. If a real hole does so too, its line has satellites, and this is the energy of its best screened part.", "The remaining notes are on the crystal's structure and ground state.", "In r²SCAN+rVV10, a gap as narrow as this crystal's is often half the real one, or less."]}, "run_times": {"this_property": ["Our DFT code, r²SCAN DFPT permittivity and Born charges with their ground state (3 atoms, 700 k-points, further k-points of its own for the field's response): 45 s on 4 vCPUs (AMD EPYC).", "pydefect, image-charge correction: 2 s on 4 vCPUs (AMD EPYC).", "Its runs, timed or not, include those on its reference."]}}